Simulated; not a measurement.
{"formula": "Bi2P4O13", "space_group": "C2/c", "property": "point defect", "of": {"defect": "La on Bi's site"}, "method": {"name": "r²SCAN supercell at one k-point, searched from several starting structures in PBEsol, corrected for its size, and set against HSE06's band edges", "program": "VASP 6.6.1, with our DFT code for the band edges and the permittivity, and pydefect 0.10.1 for the correction", "known_error": "This sort of defect wasn't checked systematically, but donors' levels deeper than 0.1 eV were 0.4 eV from measured ones on average, and anion vacancies' 0.6 eV, and localised holes were up to 0.8 eV too deep; formation energies were 0.5 eV off for Schottky and Frenkel pairs, nearly all in halides, and a like calculation of neutral oxygen vacancies was 0.8 eV off."}, "notes": ["Charges from +2 to −2 were calculated, in a supercell of 114 atoms whose images lie 12.0 Å apart. There, at one mean-value k-point, away from Γ, VASP relaxed 16 defect structures with PBEsol, and then, with r²SCAN, the best at each charge that the defect held. A relaxation stops, often at its first step in the second functional, once it is predicted to gain under 4 meV more in the first or 8 meV in the second, and that gain is counted. One that runs out of steps may have up to 50 meV left. The size correction (after Kumagai and Oba) uses a static permittivity of 10.0 to 17.5 by axis.", "Where La has a partly filled d or f shell, its levels are less sure, since r²SCAN misplaces such a shell.", "The remaining notes are on the crystal's structure and ground state.", "With spin–orbit coupling a gap in r²SCAN is usually too narrow, so it needn't be nearer the real one than the gap without."], "caution": "Some of these results are doubtful; see the notes after them.", "values": {"host_band_gap_eV": 6.33, "stable_charges": [1, 0], "further_charges_may_be_stable": true, "transition_levels": [{"charges": "+1/0", "above_valence_band_eV": 1.08, "below_conduction_band_eV": 5.25, "kind": "hole localised at the defect"}], "formation_energy_with_fermi_level_at_valence_band_top_eV": {"+1": -1.04, "0": 0.04}, "formation_energy_with_fermi_level_in_mid_gap_eV": 0.04, "growth_for_these_energies": {"favours_the_defect": "most", "chemical_potentials_from_elements_at_0_K_eV": {"La": -10.29, "Bi": -3.12}, "in_equilibrium_with": ["solid LaPO₄ from the Materials Project", "solid LaP₃O₉ from the Materials Project"]}, "unpaired_electrons": {"+1": 1, "0": 0}, "capture_of_a_carrier": {"charge_before": 1, "captures": "electron", "zero_phonon_line_eV": 5.25, "relaxation_energy_eV": 1.44, "mean_phonon_energy_meV": 72, "huang_rhys_factor": 20.0, "classical_barrier_to_nonradiative_capture_eV": 2.5, "emission_peak_if_radiative_eV": 3.8, "emission_width_at_300_K_eV": 0.81}}, "structure": {"cell": {"a": 12.035, "b": 6.906, "c": 13.291, "beta": 106.4}, "sites": [["Bi", "8f", 0.1963, -0.0003, 0.0597], ["P", "8f", 0.0105, 0.3569, 0.3632], ["P", "8f", 0.2303, 0.4942, 0.1592], ["O", "4e", 0, 0.267, 0.25], ["O", "8f", 0.0018, 0.1941, 0.4343], ["O", "8f", 0.0966, 0.4994, 0.1569], ["O", "8f", 0.112, 0.4926, 0.3935], ["O", "8f", 0.1999, 0.0061, 0.7272], ["O", "8f", 0.2476, 0.1802, 0.9025], ["O", "8f", 0.249, 0.3276, 0.5988]], "relaxed_in": "r²SCAN", "starting_structure": "a measured one from the Crystallography Open Database"}, "ground_state": {"method": "r²SCAN", "program": "our DFT code", "energy_above_hull_meV_per_atom": 0, "magnetic_order": "none"}, "notes_on_the_results": {"notes": ["Aligned by the mean electrostatic potential, HSE06's valence-band top lies 0.78 eV below r²SCAN's, and its conduction-band bottom 0.23 eV above r²SCAN's, whose gap is 5.32 eV with the supercell's settings. These values leave out spin–orbit coupling, which narrows the ground state's gap by 1.00 eV. Unless it is said below, a deep level stays put while those edges move, so its depth changes by that edge's shift.", "At the level (+1/0) the hole is localised on a pair of O that were 2.54 Å apart. Its energy is taken from the orbital that it empties, in the distorted cell with that orbital filled, since r²SCAN would spread it out, and moves with the valence-band top from r²SCAN to HSE06.", "At a charge of 0, it has 8 O at 2.35 to 2.64 Å, where Bi had 7 O at 2.21 to 2.76 Å. At a charge of −1, with one unpaired electron and 76% of the atoms' spin on one Bi, it has 8 O at 2.34 to 2.65 Å, where Bi had 7 O at 2.21 to 2.76 Å. At a charge of −2, it has 8 O at 2.33 to 2.66 Å, where Bi had 7 O at 2.21 to 2.76 Å. At a charge of +1 the defect has the localised hole. It is shared by two O, which close from 2.54 to 2.38 Å and hold 61% and 25% of its orbital.", "At a charge of +1 the defect can capture an electron from the conduction-band bottom, which frees 5.25 eV. The atoms then move, by 4.5 amu^½ Å in mass-weighted distance, and give 1.44 eV to phonons, so the emission peaks at 3.80 eV. Of that relaxation, 0.38 eV is the correction for the cell's size, mostly for the ions' polarisation beyond it. The motion and its forces are only those within the cell. By the forces that set off that motion, the phonons' mean energy is 72 meV, and so the Huang–Rhys factor is 20. That makes the band 0.76 eV wide at half its height in the cold, and 0.81 eV at 300 K. The two states' parabolas cross 2.5 eV up, which is the classical barrier to capture without light. Any error in HSE06's gap passes into these energies. Stiff modes rule the phonons' mean energy, so the Huang–Rhys factor is a lower bound. The electron is taken from its band's edge, though by this method it first traps itself in this crystal, by 1.31 eV, which would lower the zero-phonon line by as much. In our tests in GaN, this method's emission peaks were 0.15 to 0.9 eV too low.", "At a charge of −1, but for the move of the conduction-band bottom to HSE06's, electrons are bound hardly more deeply than in the perfect crystal, if at all, and may lie on the host. So that charge isn't counted. By this method a hole also traps itself in the perfect crystal, by 0.93 eV, so no more than the rest of its depth binds it to the defect. Whether a charge more negative than 0 is stable isn't known, since that turns on an energy that this method can't give.", "These numbers aren't settled, and are only for information. With the Fermi level at the valence-band top, the formation energy came out at 5.69 eV at a charge of −1 and 11.40 eV at −2. Counted from the valence-band top, the runs put the level (0/−1) at 5.65 eV and the level (−1/−2) at 5.71 eV.", "O₂ is taken as no richer than at 1000 K and 1 bar, and all else is at 0 K. With the Fermi level less than 1.04 eV above the valence-band top its energy is below zero, so it would form until it had pushed the Fermi level back.", "An electron that might trap itself beside it wasn't sought. This La has its usual valence at a charge of 0, so at −2 the last electrons may be trapped on the host's atoms beside it. Only the nearest neighbours are listed, so longer bonds may be left out. In such a compound of Bi, HSE06's gap may be too wide as well as too narrow, and the levels' depths err with it. The edges' error also passes into the formation energies of charged states, and of those with a shallow or localised carrier.", "The remaining notes are on the crystal's structure and ground state.", "Without spin–orbit coupling, a wide gap in r²SCAN of an oxide of Bi is typically within about 10% of the measured edge of absorption."]}, "run_times": {"this_property": ["Our DFT code, r²SCAN single point (38 atoms, 24 k-points): 23 s on 4 vCPUs (AMD EPYC).", "Our DFT code, r²SCAN single point (38 atoms, 72 k-points): 15 s on 16 vCPUs (AMD EPYC).", "Our DFT code, HSE06 single point with band energies (38 atoms, 15 k-points, bands at 5 k-points): 4.8 min on 16 vCPUs (AMD EPYC).", "Our DFT code, r²SCAN single point with band energies (38 atoms, 50 k-points, bands at 4 k-points): 34 s on 4 vCPUs (Intel Xeon 6975P-C).", "Our DFT code, r²SCAN DFPT Γ-point phonons, permittivity and Born charges with their ground state (38 atoms, 24 k-points, further k-points of its own for the field's response): 2.4 min on 16 vCPUs (AMD EPYC).", "pydefect, finite-size charge corrections, 22 runs: 2 to 6 s each on 4 vCPUs, summing to 64 s.", "Its runs, timed or not, include those on the perfect crystal, and any on an element, but not those behind its hull of competing phases."]}}